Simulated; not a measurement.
{"formula": "Sr2In2Ge3", "space_group": "C2/m", "property": "electric field gradients and quadrupole couplings", "method": {"name": "r²SCAN", "program": "dft", "known_error": "In our tests on 74 crystals, 83 quadrupole couplings of various elements lay typically 10% from the measured ones, and within 25% four times in five, though small ones can be far off."}, "notes": ["The gradients are for atoms at rest. Vzz is the tensor's principal value of largest size. A coupling is the size of eQVzz/h, for the isotope's tabulated quadrupole moment Q (Stone, IAEA, INDC(NDS)-0833, 2021). A site's number counts its element's sites in the structure's order.", "Spin–orbit coupling is left out, which can move the gradients at and beside In. In our tests it moved some heavy elements' by next to nothing, and Bi's in Bi₂Se₃ by over half."], "caution": "Some of these results are doubtful; see the notes after them.", "values": {"sites": {"Sr1": {"Vzz_1e21_V_per_m2": 1.67, "asymmetry": 0.92, "isotope": "87Sr", "quadrupole_coupling_size_MHz": 12.3, "highest_NQR_line_MHz": 1.91}, "Sr2": {"Vzz_1e21_V_per_m2": 1.22, "asymmetry": 0.83, "isotope": "87Sr", "quadrupole_coupling_size_MHz": 9.0, "highest_NQR_line_MHz": 1.41}, "In1": {"Vzz_1e21_V_per_m2": 9.56, "asymmetry": 0.41, "Vzz_axis": "towards a neighbouring Ge", "isotope": "115In", "quadrupole_coupling_size_MHz": 178, "highest_NQR_line_MHz": 29.3}, "In2": {"Vzz_1e21_V_per_m2": 5.23, "asymmetry": 0.64, "Vzz_axis": "at 83° to its shortest bond (to Ge)", "isotope": "115In", "quadrupole_coupling_size_MHz": 97.7, "highest_NQR_line_MHz": 15.7}, "Ge1": {"Vzz_1e21_V_per_m2": -2.91, "asymmetry": 0.75, "isotope": "73Ge", "quadrupole_coupling_size_MHz": 13.8, "highest_NQR_line_MHz": 2.19}, "Ge2": {"Vzz_1e21_V_per_m2": -4.68, "asymmetry": 0.9, "isotope": "73Ge", "quadrupole_coupling_size_MHz": 22.2, "highest_NQR_line_MHz": 3.44}, "Ge3": {"Vzz_1e21_V_per_m2": -3.59, "asymmetry": 0.55, "isotope": "73Ge", "quadrupole_coupling_size_MHz": 17.0, "highest_NQR_line_MHz": 2.76}}}, "structure": {"cell": {"a": 17.093, "b": 4.42, "c": 12.711, "beta": 126.44}, "sites": [["Sr", "4i", 0.1116, 0, 0.4533], ["Sr", "4i", 0.2318, 0, 0.8342], ["In", "4i", 0.0914, 0, 0.1512], ["In", "4i", 0.4591, 0, 0.1951], ["Ge", "4i", 0.1187, 0, 0.9608], ["Ge", "4i", 0.3412, 0, 0.6943], ["Ge", "4i", 0.4267, 0, 0.3878]], "relaxed_in": "r²SCAN", "starting_structure": "a calculated one from the Alexandria database"}, "ground_state": {"method": "r²SCAN", "program": "dft", "energy_above_hull_meV_per_atom": 31, "magnetic_order": "none"}, "notes_on_the_results": {"notes": ["By Löwdin's projections, In1's p orbital along the axis of Vzz holds 0.55 electrons, and the two across it 0.63 each on average; In2's p orbital along the axis of Vzz holds 0.58 electrons, and the two across it 0.65 each on average. These counts move charge from anions to cations, so they compare only between sites with like neighbours, and to about 0.03 electron. In our tests an imbalance of under 0.2 electron followed the gradient poorly.", "At Sr1, Sr2, Ge1, Ge2 and Ge3, a coarser mesh of k-points may change the gradient by up to a quarter, or by 0.04 × 10²¹ V/m² where it is small.", "Where the asymmetry is near 1, Vzz's sign and axis say little."]}, "run_times": {"this_property": ["r²SCAN single point with electric field gradients, 2 runs (14 atoms): 16 s (240 k-points) and 27 s (540 k-points) on 16 vCPUs (AMD EPYC).", "r²SCAN single point (14 atoms, 240 k-points): 23 s on 16 vCPUs (Intel Xeon).", "Together these used 18 vCPU-minutes."]}}